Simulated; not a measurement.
{"formula": "SnF4", "space_group": "I4/mmm", "property": "relaxed structure and ground state", "method": {"name": "MS2", "program": "VASP 6.6.1", "in_general": "The crystal is relaxed with density functional theory in VASP, a plane-wave PAW code, using MS2, a meta-GGA functional, with spin. DFT starts from a learned potential's guess (PET-MAD or PET-OMat) where that lies near the starting structure, and from the starting structure too where the guess goes far. A few collinear magnetic orders are tried wherever a moment survives, and the relaxation keeps the starting symmetry unless such an order lowers it. All this is at 0 K, for perfectly ordered crystals, without zero-point energy, spin–orbit coupling, a Hubbard U or long-range dispersion forces. VASP gives the energies, forces and stresses, and our own optimiser moves the atoms and the cell, with the stress corrected for the finite cutoff. In our tests, runs on one structure settled in states up to 0.17 eV per atom apart, and volumes were up to 8% too small."}, "structure": {"cell": {"a": 4.099, "c": 8.04}, "sites": [["Sn", "2a", 0, 0, 0], ["F", "4c", 0, 0.5, 0], ["F", "4e", 0, 0, 0.235]], "relaxed_in": "MS2", "starting_structure": "a measured one from the Crystallography Open Database", "before_relaxation": {"space_group": "I4/mmm", "cell": {"a": 4.05, "c": 7.93}, "sites": [["Sn", "2a", 0, 0, 0], ["F", "4c", 0, 0.5, 0], ["F", "4e", 0, 0, 0.237]]}}, "values": {"volume_Å3_per_atom": 13.51, "density_g_per_cm3": 4.79, "formation_energy_eV_per_atom": -2.35, "band_gap_eV": 3.83, "least_direct_gap_eV": 4.06, "magnetic_order": "none"}, "measured": ["Measured at an unlisted temperature: a = 4.050 Å and c = 7.930 Å (Naturwissenschaften 49, 254, 1962; COD 1528582). The relaxed volume is 3.9% larger. In the measured cell, the relaxed fractional coordinates put every atom within 0.02 Å of its measured place."], "notes_on_the_results": {"notes": ["Relaxed SnF₄: space group I4/mmm, 5 atoms in the primitive cell, 13.51 Å³ per atom, 4.79 g/cm³", "Neighbours: Sn has 6 F (2 at 1.89 and 4 at 2.05 Å) [SnF₆ octahedron]. F1 has 2 Sn at 2.05 Å (180° apart). F2 has 1 Sn at 1.89 Å.", "The strongest bonds, judged by their lengths, form layers, and the shortest contact between those is F–F at 2.91 Å.", "Formation energy: −2.350 eV per atom, from white Sn (space group I4_1/amd; MS2 puts this form 43 meV per atom lower than grey Sn) and F₂ molecules.", "Magnetism: no moments survive from a start with parallel spins.", "Band gap (MS2): 3.83 eV, indirect, from the zone-boundary point k = (0.5, 0.5, 0) to Γ. The least direct gap is 4.06 eV, at Γ. Here k is in the reciprocal axes of the conventional cell."]}, "run_times": {"this_calculation": ["VASP, MS2 single point (5 atoms, 75 k-points, spin-polarised, light settings): 67 s on 4 vCPUs (AMD EPYC).", "The learned potential PET-OMat, finite-difference Hessian to precondition DFT's relaxation, 2 runs (5 atoms): 8 to 10 s each on 4 vCPUs.", "VASP, MS2 relaxation, 2 runs (5 atoms, 3 steps): 1.7 min (75 k-points) and 3.9 min (288 k-points) on 4 vCPUs (AMD EPYC).", "VASP, MS2 single point with band energies (5 atoms, 128 k-points, bands at 97 k-points): 2.3 min on 4 vCPUs (Intel Xeon).", "Together these used 37 vCPU-minutes."]}}